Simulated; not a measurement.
{"fragment": "NbCp", "formula": "NbC5H5", "covered_by": "Si*, 24 in the cell, or 15.6 a nm²", "abbreviations": {"Cp": "cyclopentadienyl, C5H5"}, "face": "NbSi₂(10-12)", "about": "Part of a network of reactions for the thermal atomic layer deposition of NbSi2 on itself. The slab was cut from the crystal at rev-vdW-DF2's lattice (a = 4.810, c = 6.607 Å), and is 7.6 Å thick, with its lowest 52% of atoms held and Si outermost. In rev-vdW-DF2 it had the lowest surface energy, by only 1 to 3%, of 24 endings of 6 low-index faces that aren't polar, each in its smallest cell, at chemical potentials midway between those of the film's equilibria with its two neighbouring solids. In rev-vdW-DF2's tests of this slab with Cl, CO and an adatom, a finer k-mesh than the energies' moved an energy of adsorption by up to 0.006 eV (0.5%), a wider cell (where the site was the same) by 0.01 eV (1.0%), and more held layers by 0.03 eV (2.5%), where the percentages are of those energies' mean size.", "method": "Plane-wave PAW DFT in our DFT code. rev-vdW-DF2 made the structures and vibrations, from starts that learned potentials proposed, and r²SCAN+rVV10, optB88-vdW and RPBE are single points on those structures. optB88-vdW is close kin to rev-vdW-DF2, so their agreement shows little. RPBE has no dispersion, so it binds large fragments too weakly, to the slab and to each other. A star marks what is adsorbed. Energies are electronic, with no zero-point energy unless they say so. PET-MAD ran with D3 dispersion. The slab is Nb27Si60, with its lowest 45 atoms held, in a cell of 1.53 nm² by 25 Å, with a dipole correction. Its k-mesh is 2×2 shifted for structures and 3×3 shifted for energies, which are extrapolated from a Gaussian smearing of 0.2 eV. Each energy had a search for lower electronic states. rev-vdW-DF2's also tested for a magnet, and the other methods have spin only where it found one. In a bond or a structure the slab's atoms are marked (s) and the layer's (l), and z is from the slab's highest atom under the layer alone. Atoms count as bonded within 1.22 times the sum of their covalent radii plus 0.1 Å, and hollows of different stacking aren't told apart. Wavenumbers are with the slab held still, so by the reduced mass the stretch of a bond to one of its atoms is too low, by up to about half where that atom is much the lighter. The layer is held still too, so the stretch of a heavy atom's bond to one of its light atoms can be several times too low. The layer serves as the surface. Its atoms stay near their places in the lowest arrangement found in which all touch the slab, and none of the slab's moves by over about 1.8 Å. Each energy is taken against that layer alone. Whatever the equation names is added to the whole layer. Whether such a layer would form, or last at a process's temperature, isn't tested here.", "the_layer_alone_in_rev-vdW-DF2": {"copies_by_their_bonds": {"Si to 1 Nb and 1 Si": 9, "Si to 1 Si": 5, "Si to 1 Nb and 3 Si": 3, "Si to 2 Nb and 1 Si": 2, "Si to 2 Nb and 2 Si": 2, "Si to 2 Nb and 4 Si": 1, "Si to 1 Nb and 2 Si": 1, "Si to 2 Si": 1}, "contacts_of_bonding_length_between_copies": {"Si–Si": 39}, "it_rebuilds_the_face": "It moves atoms of the slab by up to about 0.9 Å."}, "known_errors": ["Against 9 binding energies of H, O and small molecules on Ru, Rh and Ir, derived from measurements, the mean absolute error was 0.33 eV (29% of the mean size) in rev-vdW-DF2, 0.49 (43%) in r²SCAN+rVV10, 0.33 (29%) in optB88-vdW and 0.29 (25%) in RPBE. In rev-vdW-DF2, all of them were too strong. RPBE's error is mostly that of NH₃ and two alkanes, which it binds too weakly or not at all. In rev-vdW-DF2, 7 differences between them of over 0.2 eV (0.61 on average) were 25% off, and 100% had the right sign. So rev-vdW-DF2 missed our pass mark (0.2 eV and 25%, with differences under 50% off and 85% right in sign). Trends between faces are barely tested. No measured case had a halogen, a precursor or a large ligand, or was on Mo or a compound.", "In all 26 whole reactions that were checked against tabulated enthalpies (of metal halides, carbonyls and RuO₄), all four methods put the way from the gaseous precursor to the film too far uphill, by a mean 1.6 to 1.9 eV a molecule (47% to 57% of the mean size). Their spread doesn't show this error, and how it's shared among the steps is unknown.", "That check is of clean faces. Among spectators only two values were checked, water's binding among O on Ru and CO's barrier to burning among O on Rh (with 0.44 of a layer, against the measured 0.5), and the mean absolute error was 0.18 eV (20% of the mean size) in rev-vdW-DF2, 0.33 (37%) in r²SCAN+rVV10, 0.18 (21%) in optB88-vdW and 0.27 (30%) in RPBE. These are too few for a pass.", "A lower arrangement may exist. A fragment that is no step's reactant has seldom had such a start.", "Of 161 random states and tops on covered faces, a search twice as long from another seed found one lower by over 0.1 eV for 29 (18%), by 1.12 eV at most, and only a higher one for 25. It found one for 1 of the 2 that had none.", "In 14 random cases with no spin in the narrower cells, VASP's r²SCAN+rVV10 gave the saddles' heights over their two ends within 0.008 eV of this program's on average (1.0% of their mean size), and 0.04 eV at worst."], "search": "The learned potential PET-MAD relaxed 112 starts, and then 96 changes to the lowest. Another learned potential relaxed the lowest again, with more starts. DFT relaxed 5 of the proposed structures.", "reaction": "Nb(solid) + 5 CH4(g) → Nb(Cp)* + 7.5 H2(g)", "its_energy_eV": {"covered": {"rev-vdW-DF2": 3.47, "r²SCAN+rVV10": 3.98, "optB88-vdW": 3.59, "RPBE": 5.11, "range": "1.64 eV, 41% of their mean size (0.51 eV without RPBE)", "signs": "agree"}, "clean": {"rev-vdW-DF2": 3.27, "r²SCAN+rVV10": 3.71, "optB88-vdW": 3.32, "RPBE": 4.38}}, "rise_from_the_clean_face_eV": {"rev-vdW-DF2": 0.2, "r²SCAN+rVV10": 0.27, "optB88-vdW": 0.27, "RPBE": 0.73, "range": "0.53 eV, 144% of their mean size (0.07 eV without RPBE)", "signs": "agree"}, "in_rev-vdW-DF2": {"bonded": "Nb to 7 Si", "bonded_on_the_clean_face": "Nb to 2 Nb and 5 Si", "bonds_to_the_slab_Å": {"Nb1–Si(l)": [2.64, 2.67, 2.68, 2.81], "Nb1–Si(s)": [2.76, 2.87, 2.95]}, "own_bonds_Å": {"Nb1–C2": 2.44, "Nb1–C4": 2.44, "C2–C4": 1.42, "Nb1–C6": 2.44, "C4–C6": 1.42, "Nb1–C8": 2.46, "C6–C8": 1.42, "Nb1–C10": 2.46, "C2–C10": 1.43, "C8–C10": 1.42}, "bader_charge_e": 0.77, "bader_charges_e": {"Nb1": 1.15, "C2": -0.15, "C4": -0.14, "C6": -0.14, "C8": -0.13, "C10": -0.14}, "work_function_eV": {"the_layer_alone": 4.67, "with_it": 4.39}, "wavenumbers_cm-1": "53 104 120 132 179 206 306 313 318 584 588 794 809 818 821 824 888 899 994 1002 1042 1052 1118 1239 1353 1360 1411 1417 3119 3128 3137 3144 3156", "structure_Å": "Nb1 0.00 0.00 2.04; C2 -1.12 -1.35 3.73; H3 -1.93 -2.04 3.48; C4 0.26 -1.66 3.80; H5 0.71 -2.63 3.59; C6 0.95 -0.50 4.23; H7 2.02 -0.42 4.40; C8 -0.01 0.53 4.44; H9 0.19 1.53 4.83; C10 -1.29 0.01 4.14; H11 -2.23 0.52 4.27; Si(s) 0.25 -0.19 -0.81; Si(s) -1.89 -0.90 0.24; Si(s) 0.72 2.03 0.03; Si(l) -2.28 1.32 1.58; Si(l) 1.41 2.25 2.33; Si(l) 2.49 -0.08 1.19; Si(l) 0.93 -2.15 0.50"}, "doubts": ["Some of these results are doubtful; see the notes after them."], "notes_on_the_results": {"doubts": ["Nb(Cp)* moves an atom of the slab or the layer by 1.29 Å, so it doesn't simply lie on the face as that was cut.", "In rev-vdW-DF2 3 of 5 starts of Nb(Cp)* didn't stay as they were. The lowest of those moved an atom of the surface by 1.8 Å, 0.00 eV above the given state.", "The layer itself may not last. In rev-vdW-DF2 a structure of it in which a copy rose out of contact with the slab lay 0.68 eV lower, and was set aside."]}, "run_times": ["a search for a fragment's layers with the learned potential PET-MAD (120 atoms): 4,608 s on 16 vCPUs (AMD EPYC).", "anneals by molecular dynamics, and relaxations with a learned potential, and not DFT (111 atoms): 106 s on one shared H100.", "relaxations with a learned potential, and not DFT, 2 runs (111 to 122 atoms): 2 to 27 s each on one shared H100.", "rev-vdW-DF2 relaxation of a slab in our DFT code, 13 runs (111 to 122 atoms): 88 to 1,313 s each on 16 vCPUs (AMD EPYC, Intel Xeon).", "rev-vdW-DF2 single point on a slab in our DFT code, with a search for lower electronic states, 5 runs (111 to 122 atoms): 38 to 383 s each on 16 vCPUs (AMD EPYC, Intel Xeon).", "a search for a fragment's poses with the learned potential PET-MAD (122 atoms): 1,472 s on 16 vCPUs (Intel Xeon).", "r²SCAN+rVV10 single point on a slab in our DFT code, with a search for lower electronic states, 3 runs (111 to 122 atoms): 151 to 297 s each on 16 vCPUs (AMD EPYC, Intel Xeon).", "optB88-vdW single point on a slab in our DFT code, with a search for lower electronic states, 3 runs (111 to 122 atoms): 43 to 109 s each on 16 vCPUs (AMD EPYC, Intel Xeon).", "RPBE single point on a slab in our DFT code, with a search for lower electronic states, 3 runs (111 to 122 atoms): 35 to 45 s each on 16 vCPUs (AMD EPYC).", "rev-vdW-DF2 force constants of an adsorbate by finite differences in our DFT code, 2 runs (122 atoms): 564 to 641 s each on 16 vCPUs (AMD EPYC)."]}